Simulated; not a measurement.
{"formula": "Ca6Mg7", "space_group": "R-3m", "property": "orbital make-up of the electronic states", "method": {"name": "r²SCAN, with Löwdin's projections of the states", "program": "our DFT code", "known_error": "In our tests on 61 crystals, our DFT code and VASP agreed within 0.05 eV on a centre and 1 point on a share nine times in ten, but another choice of orbitals often changes a share by 10 to 60% of itself, and typically moves a centre by 0.1 eV, or by 0.3 for an early metal's d and 0.7 for a metal's p."}, "notes": ["Our DFT code projects the states on free atoms' orbitals, made orthogonal by Löwdin's method, and our own script averages over energy, so counts and shares are approximate.", "Densities of states are of both spins, and are converged to about 5%, except beside narrow peaks and in dips. Those at the Fermi level are averaged over about 0.1 eV, so beside a steep edge they take in its tail.", "The empty d shell of Ca is projected on for the shares, and not for the counts.", "The d shell of Ca is wide enough to take in part of the neighbours' states, so its weight at the Fermi level can be too high."], "caution": "Some of these results are doubtful; see the notes after them.", "values": {"states_at_the_fermi_level_per_eV_per_atom": 0.77, "mean_states_per_eV_per_atom_in_ranges_from_the_fermi_level": {"−1.5 to 0 eV": 0.58, "−0.3 to 0 eV": 0.71, "0 to 0.3 eV": 0.85, "0 to 1.5 eV": 0.87}, "shares_at_the_fermi_level_percent": {"Ca 3d": 48, "the rest": 52}, "states_at_the_fermi_level_per_eV_per_atom_of_its_element": {"Ca 3d": 0.8}}, "structure": {"cell": {"a": 6.329, "c": 34.854}, "sites": [["Ca", "6c", 0, 0, 0.1668], ["Ca", "6c", 0, 0, 0.3476], ["Ca", "6c", 0, 0, 0.4494], ["Mg", "3a", 0, 0, 0], ["Mg", "18h", 0.1661, 0.8339, 0.7405]], "relaxed_in": "r²SCAN", "starting_structure": "a calculated one from the Alexandria database"}, "ground_state": {"method": "r²SCAN", "program": "our DFT code", "energy_above_hull_meV_per_atom": 28, "magnetic_order": "none"}, "notes_on_the_results": {"notes": ["This analysis names no shell of its elements.", "Within 1.5 eV of the Fermi level the density of states, per eV and atom and averaged over about 0.1 eV, is highest (0.98) at +1.05 eV. Within 1.5 eV of the Fermi level it is lowest (0.41) at the lower end of that range.", "The rest of the states lies in shells that aren't named, such as most elements' outer s, or in no orbital, as between the atoms. At the Fermi level it is so large that the named shells are a poor description. Most metals' empty p shells aren't projected on, so their neighbours' counts and shares take in part of that weight."]}, "run_times": {"this_property": ["Our DFT code, r²SCAN single point with density of states (13 atoms, 7×7×7 k-mesh, 12×12×12 k-mesh for the density of states): 35 s on 16 vCPUs (AMD EPYC)."]}}